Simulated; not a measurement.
{"formula": "TlGaUBr6", "space_group": "P-31c", "property": "orbital make-up of the electronic states", "method": {"name": "r²SCAN+U (U = 1 eV on uranium), with Löwdin's projections of the states", "program": "dft", "known_error": "We haven't tested it with a U on an f shell, and without a U another choice of orbitals often changes a share by 10 to 60% of itself, and typically moves a centre by 0.1 eV, or by 0.3 for an early metal's d and 0.7 for a metal's p."}, "notes": ["The DFT code projects the states on free atoms' orbitals, made orthogonal by Löwdin's method, and our own script averages over energy, so counts and shares are approximate.", "A shell's centre is the mean energy of the middle 80% of its filled states, over all its element's atoms, and its marks are the means around their 10% and 90% points. Its count includes its share of the bonds, so a formally empty shell has one too.", "Energies are from the valence-band top, and states are counted down to −12 eV, or −17 for Tl 6s, Tl 6p, Ga 4s, Ga 4p, U 6d and Br 4p. A shell may have gaps between its marks, so its centre is a mean and needn't be a level. Weight in a distant band can pull a mark far out, and the centre too.", "The U lowers the filled states of the shell that it acts on and raises the empty ones, so these figures depend on its size.", "In reality the 5f states of U are much changed by spin–orbit coupling and by correlation, which are left out, so their figures are only a rough guide.", "The shares of the highest filled and the lowest empty state are means over any states that are degenerate with them. Those within 0.3 eV can differ, since a flatter band nearby can outweigh that state.", "The rest of the states lies in shells that aren't named, such as most elements' outer s, or in no orbital, as between the atoms. Most metals' empty p shells aren't projected on, so their neighbours' counts and shares take in part of that weight.", "The d shell of U is wide enough to take in part of the neighbours' states, so its weight in the filled states can be too high.", "These states are calculated without spin–orbit coupling, which would split Br 4p and Tl 6p.", "The remaining notes are on the crystal's structure and ground state.", "The ground state's moments on uranium are the spins alone, without the orbital moments that spin–orbit coupling brings. The real moments on uranium, and their order, may be quite different, or they may vanish.", "In our tests on UO₂, CeO₂ and CeF₃, the gap in r²SCAN+U was about 1 to 3 eV too narrow (against the measured gaps in Chen and Kaltsoyannis, J. Phys. Chem. C 126, 11426, 2022; Lukens et al., Chemical Science, 2023; and Itoh et al., Journal of Luminescence, 2009).", "With spin–orbit coupling a gap in r²SCAN+U is usually too narrow, so it needn't be nearer the real one than the gap without.", "r²SCAN+U can choose the wrong magnetic order, or give one to a crystal that really has none."], "caution": "The crystal's structure or ground state is in some doubt; see the notes after the results.", "values": {"filled_shells": {"Tl 6s": {"electrons_per_atom": 2.0, "centre_eV": -4.29, "lower_mark_eV": -5.2, "upper_mark_eV": -1.4}, "Tl 6p": {"electrons_per_atom": 0.7, "centre_eV": null, "lower_mark_eV": null, "upper_mark_eV": -1.9}, "Ga 4s": {"electrons_per_atom": 2.0, "centre_eV": -3.05, "lower_mark_eV": -5.0, "upper_mark_eV": -0.5}, "Ga 4p": {"electrons_per_atom": 0.9, "centre_eV": null, "lower_mark_eV": null, "upper_mark_eV": -2.0}, "U 6d": {"electrons_per_atom": 2.2, "centre_eV": null, "lower_mark_eV": null, "upper_mark_eV": -2.0}, "U 5f": {"electrons_per_atom": 2.8, "centre_eV": -1.27, "lower_mark_eV": -2.5, "upper_mark_eV": -0.6}, "Br 4p": {"electrons_per_atom": 5.3, "centre_eV": -2.46, "lower_mark_eV": -3.7, "upper_mark_eV": -1.5}}, "shares_within_0.3_eV_of_the_valence_band_top_percent": {"Br 4p": 45, "U 5f": 26, "Ga 4s": 20, "Tl 6s": 4, "U 6d": 3, "Tl 6p": 1, "the rest": 1}, "shares_within_0.3_eV_of_the_conduction_band_bottom_percent": {"U 5f": 84, "Br 4p": 13, "Tl 6p": 1, "the rest": 1}, "shares_of_the_highest_filled_state_percent": {"Br 4p": 48, "U 5f": 21, "Ga 4s": 20, "Tl 6s": 6, "U 6d": 3, "the rest": 1}, "shares_of_the_lowest_empty_state_percent": {"U 5f": 86, "Br 4p": 10, "Tl 6p": 2, "the rest": 1}, "other_spins_edge_below_the_valence_band_top_eV": 0.36, "other_spins_edge_above_the_conduction_band_bottom_eV": 1.0, "top_and_bottom_have_opposite_spins": false}, "structure": {"cell": {"a": 7.717, "c": 13.565}, "sites": [["Tl", "2b", 0, 0, 0], ["Ga", "2c", "1/3", "2/3", 0.25], ["U", "2d", "2/3", "1/3", 0.25], ["Br", "12i", 0.0291, 0.3795, 0.6311]], "relaxed_in": "r²SCAN+U (U = 1 eV on uranium)", "starting_structure": "a calculated one from the Alexandria database"}, "ground_state": {"method": "r²SCAN+U", "program": "dft", "energy_above_hull_meV_per_atom": 107, "magnetic_order": "ferromagnetic", "kind_of_order_is_decided_in_this_method": false}, "notes_on_the_results": {"notes": ["Part of Tl 6p lies far down, among the s bands, which pull its lower mark down to −14.6 eV, and can pull its centre too, which comes out at −4.67 eV, so neither is given as a value.", "Part of Ga 4p lies far down, among the s bands, which pull its lower mark down to −14.6 eV, and can pull its centre too, which comes out at −4.38 eV, so neither is given as a value.", "Part of U 6d lies far down, among the s bands, which pull its lower mark down to −14.7 eV, and can pull its centre too, which comes out at −4.65 eV, so neither is given as a value.", "The remaining notes are on the crystal's structure and ground state.", "The magnetic order is undecided, since the lowest states are too close to rank with confidence. The spins lie 7.7 Å or more apart and hardly couple, so they would be paramagnetic at all but the lowest temperatures.", "The gap depends on the order: in r²SCAN+U and on the same k-points, another state, with opposed spins and no net moment, has a gap that is 0.14 eV wider.", "The electrons with a U may settle in several states, and this is the lowest that a search found in this cell."]}, "run_times": {"this_property": ["r²SCAN+U single point with density of states (18 atoms, 48 k-points, 324-point k-mesh for the density of states, spin-polarised): 1.7 min on 16 vCPUs (Intel Xeon)."]}}